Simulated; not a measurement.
{"formula": "RbCdIn6", "space_group": "P4/mmm", "property": "Bader charges", "method": {"name": "r²SCAN, with Bader's analysis of the density", "program": "our DFT code", "known_error": "In our tests on over 100 crystals, our DFT code's and VASP's mean charges of an element differed by 0.01 e in the median, and by about 0.3 e at most, in perchlorates, where our DFT code's match a calculation with all the electrons."}, "notes": ["Sites are numbered by element in the order of the structure's list, and are given only where an element's atoms differ by 0.05 e or more.", "A Bader charge is not an oxidation state: in a salt it's usually smaller, and in an alloy it also counts how the atoms share the space.", "Our own script averages the atoms' charges, and gives any maximum of the density on a bond between two like atoms of a non-metal or metalloid to those atoms.", "Electrons between the atoms, as in an electride, count as an atom's unless the density has a maximum there."], "structure": {"cell": {"a": 5.134, "c": 9.048}, "sites": [["Rb", "1a", 0, 0, 0], ["Cd", "1b", 0, 0, 0.5], ["In", "2h", 0.5, 0.5, 0.1594], ["In", "4i", 0, 0.5, 0.3284]], "relaxed_in": "r²SCAN", "starting_structure": "a calculated one from the Alexandria database"}, "values": {"mean_charges_e": {"Rb": 0.73, "Cd": -0.22, "In": -0.09}, "charges_of_unlike_sites_e": {"In1": -0.23, "In2": -0.01}, "mean_basin_volumes_Å3": {"Rb": 28.2, "Cd": 24.6, "In": 31.0}}, "ground_state": {"method": "r²SCAN", "program": "our DFT code", "energy_above_hull_meV_per_atom": 1, "magnetic_order": "none"}, "run_times": {"this_property": ["Our DFT code, r²SCAN single point with Bader charges (8 atoms, 384 k-points): 29 s on 4 vCPUs (Intel Xeon)."]}}